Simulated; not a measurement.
{"formula": "V6MoRu5", "space_group": "Cmmm", "property": "orbital make-up of the electronic states", "method": {"name": "r²SCAN, with Löwdin's projections of the states", "program": "our DFT code", "known_error": "In our tests on 61 crystals, our DFT code and VASP agreed within 0.05 eV on a centre and 1 point on a share nine times in ten, but another choice of orbitals often changes a share by 10 to 60% of itself, and typically moves a centre by 0.1 eV, or by 0.3 for an early metal's d and 0.7 for a metal's p."}, "notes": ["Our DFT code projects the states on free atoms' orbitals, made orthogonal by Löwdin's method, and our own script averages over energy, so counts and shares are approximate.", "A shell's centre is the mean energy of the middle 80% of its filled states, over all its element's atoms, and its marks are the means around their 10% and 90% points. Its count includes its share of the bonds, so a formally empty shell has one too.", "Energies are from the Fermi level, and states are counted down to −12 eV, or −17 for V 3d and Mo 4d. A shell may have gaps between its marks, so its centre is a mean and needn't be a level. Weight in a distant band can pull a mark far out, and the centre too.", "Densities of states are of both spins, and are converged to about 5%, except beside narrow peaks and in dips. Those at the Fermi level are averaged over about 0.1 eV, so beside a steep edge they take in its tail.", "The rest of the states lies in shells that aren't named, such as most elements' outer s, or in no orbital, as between the atoms. Most metals' empty p shells aren't projected on, so their neighbours' counts and shares take in part of that weight.", "The remaining notes are on the crystal's structure and ground state.", "r²SCAN can give a metal moments that are too large, or that the real one lacks, and can choose the wrong order."], "values": {"filled_shells": {"V 3d": {"electrons_per_atom": 3.8, "centre_eV": -2.65, "lower_mark_eV": -4.8, "upper_mark_eV": -0.4}, "Mo 4d": {"electrons_per_atom": 5.4, "centre_eV": -2.82, "lower_mark_eV": -4.9, "upper_mark_eV": -1.2}, "Ru 4d": {"electrons_per_atom": 7.3, "centre_eV": -3.52, "lower_mark_eV": -5.1, "upper_mark_eV": -1.7}}, "states_at_the_fermi_level_per_eV_per_atom": 0.91, "mean_states_per_eV_per_atom_in_ranges_from_the_fermi_level": {"−1.5 to 0 eV": 0.61, "−0.3 to 0 eV": 0.84, "0 to 0.3 eV": 0.99, "0 to 1.5 eV": 1.66}, "shares_at_the_fermi_level_percent": {"V 3d": 69, "Ru 4d": 23, "Mo 4d": 2, "the rest": 6}, "states_at_the_fermi_level_per_eV_per_atom_of_its_element": {"V 3d": 1.26, "Mo 4d": 0.22, "Ru 4d": 0.5}}, "structure": {"cell": {"a": 4.241, "b": 12.755, "c": 6.004}, "sites": [["V", "4k", 0, 0, 0.2483], ["V", "8n", 0, 0.3354, 0.2488], ["Mo", "2b", 0.5, 0, 0], ["Ru", "2c", 0.5, 0, 0.5], ["Ru", "4i", 0, 0.1696, 0], ["Ru", "4j", 0, 0.1682, 0.5]], "relaxed_in": "r²SCAN", "starting_structure": "a calculated one from the Alexandria database"}, "ground_state": {"method": "r²SCAN", "program": "our DFT code", "energy_above_hull_meV_per_atom": 7, "magnetic_order": "ferromagnetic"}, "notes_on_the_results": {"notes": ["Within 1.5 eV of the Fermi level the density of states, per eV and atom and averaged over about 0.1 eV, is highest (2.32) at +0.80 eV. Within 1.5 eV of the Fermi level it is lowest (0.32) at −0.70 eV."]}, "run_times": {"this_property": ["Our DFT code, r²SCAN single point with density of states (12 atoms, 486 k-points, 2,816-point k-mesh for the density of states, spin-polarised): 1.7 min on 16 vCPUs (AMD EPYC)."]}}